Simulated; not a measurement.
{"formula": "TiO2", "space_group": "I4_1/amd", "property": "a dopant's or impurity's charge states, levels and formation energy", "of": {"defect": "Sn on Ti's site"}, "series": ["Guests on Ti's site in TiO2 (I4_1/amd)", "Sn on Ti's site in different crystals"], "results": {"r²SCAN": {"method": {"name": "r²SCAN supercell at one k-point, searched from several starting structures in PBEsol, corrected for its size, and set against HSE06's band edges, with the energies of the states that are stable or nearly so from a larger supercell of 144 atoms", "program": "VASP 6.6.1 for the supercells and the alignment of the band edges, and our DFT code for the host's permittivities, gap in HSE06 and competing phases, with our own scripts for the search, the relaxations and the size correction", "known_error": "As it's run here, against 16 measured levels of s and p elements on a site (12 in Si or Ge), this method was 0.09 eV off on average, or 7% of the gap (34% at worst), where guessing mid-gap is 31% off. That passed our mark. It gave no value for 2 more. The tests of the method as it's run here weren't blind: the calculation, and our rules for which values count, were refined after results on those cases had been seen, though nothing was fitted to them. Localised holes have come out as much as 0.8 eV too deep, which for Zn in Ga₂O₃ was 108% of the measured depth. Formation energies were checked only for 8 interstitial 3d metals in Si, and were 0.43 eV (16%) from measured ones on average, and mostly too low.", "formation_energies": "They are VASP's, all lowered by 0.01 eV, which is our DFT code's difference from it on single points at a charge of 0, each with its own elements. That is because VASP's PAW files here are lighter."}, "values": {"host_band_gap_in_HSE06_eV": 3.63, "stable_charges": [1, 0], "further_charges_may_be_stable": true, "transition_levels": [{"charges": "+1/0", "rests_on": "the carrier's orbital in the distorted cell without it, which avoids self-interaction", "above_valence_band_eV": 0.53, "below_conduction_band_eV": 3.11, "kind": "hole localised at the defect"}], "formation_energy_with_fermi_level_at_valence_band_top_eV": {"+1": 0.04, "0": 0.57}, "formation_energy_with_fermi_level_in_mid_gap_eV": 0.57, "growth_for_these_energies": {"favours_the_defect": "most", "chemical_potentials_from_elements_at_0_K_eV": {"Sn": 0.0, "Ti": -4.39}, "in_equilibrium_with": ["solid SnO₂ from the Materials Project"]}, "unpaired_electrons": {"+1": 1, "0": 0}, "capture_of_a_carrier": {"charge_before": 1, "captures": "electron", "zero_phonon_line_eV": 3.11, "relaxation_energy_eV": 0.97, "mean_phonon_energy_meV": 60, "huang_rhys_factor": 16.3, "classical_barrier_to_nonradiative_capture_eV": 1.17, "emission_peak_if_radiative_eV": 2.13, "emission_width_at_300_K_eV": 0.63}}, "bader_charges": {"method": "Bader's partition of r²SCAN's density in our DFT code, on VASP's structures and spins, in units of e. They are usually much smaller than formal charges.", "by_the_cell's_charge": {"+2": {"guest": 2.63, "atom_that_it_replaces": 2.37, "nearest_neighbours": [{"element": "O", "count": 6, "mean_charge": -1.13, "in_the_perfect_crystal": -1.19}]}, "0": {"guest": 2.66, "atom_that_it_replaces": 2.37, "nearest_neighbours": [{"element": "O", "count": 6, "mean_charge": -1.23, "in_the_perfect_crystal": -1.19}]}}}, "second_code": {"method": "Our DFT code repeated the stable states in r²SCAN as single points on VASP's structures and spins, with its own PAW files and its own energies of the elements. It then searched each for a lower electronic state, with the spin free and the atoms held. The structures, the band edges, any change in a larger supercell and any hydrogen-like estimate are taken from the first calculation, so those aren't checked. For a localised carrier only the closed shell at its structure was repeated, since its energy is taken from that.", "levels_above_valence_band": {"(+1/0)": {"VASP_eV": 0.53, "dft_eV": 0.54, "difference_as_percent_of_the_gap": 0.4}}, "formation_energy_from_the_elements_in_mid_gap": {"VASP_eV": 4.96, "dft_eV": 4.96, "difference_as_percent": -0.1}, "search_by_charge": {"+2": "It found no state more than 0.05 eV lower.", "0": "It found no state more than 0.05 eV lower."}}}, "HSE06": {"method": {"name": "HSE06 supercell at one k-point, with the atoms relaxed from where r²SCAN left them after a search in PBEsol, and corrected for its size, with r²SCAN's changes of energy in a larger supercell of 144 atoms", "program": "Our DFT code, after the semilocal runs in VASP 6.6.1, with our own scripts for the search, the relaxations and the size correction", "known_error": "As it's run here, against 18 measured levels of s and p elements on a site (13 in Si or Ge), this method was 0.08 eV off on average, or 9% of the gap (36% at worst), and mostly too high, where guessing mid-gap is 32% off. That passed our mark. The tests of the method as it's run here weren't blind: the calculation, and our rules for which values count, were refined after results on those cases had been seen, though nothing was fitted to them. It usually binds a localised hole less deeply than the study in r²SCAN does."}, "values": {"host_band_gap_eV": 3.67, "stable_charges": null, "transition_levels": null}}, "DD-RSH-CAM": {"method": {"name": "DD-RSH-CAM supercell at one k-point, with the atoms relaxed from where r²SCAN left them after a search in PBEsol, and corrected for its size, with r²SCAN's changes of energy in a larger supercell of 144 atoms", "program": "Our DFT code, after the semilocal runs in VASP 6.6.1, with our own scripts for the search, the relaxations and the size correction", "known_error": "As it's run here, against 16 measured levels of s and p elements on a site (13 in Si or Ge), this method was 0.10 eV off on average, or 10% of the gap (42% at worst), and mostly too high, where guessing mid-gap is 31% off. That passed our mark. It gave no value for 2 more. The tests of the method as it's run here weren't blind: the calculation, and our rules for which values count, were refined after results on those cases had been seen, though nothing was fitted to them. Localised holes have come out over 1 eV too deep, which for Li in MgO is over 150% of the measured depth."}, "values": {"host_band_gap_eV": 4.66, "stable_charges": [1, 0], "further_charges_may_be_stable": true, "transition_levels": [{"charges": "+1/0", "above_valence_band_eV": 1.32, "below_conduction_band_eV": 3.34}], "capture_of_a_carrier": {"charge_before": 1, "captures": "electron", "zero_phonon_line_eV": 3.34, "relaxation_energy_eV": 1.48, "mean_phonon_energy_meV": 61, "huang_rhys_factor": 24.2, "classical_barrier_to_nonradiative_capture_eV": 0.58, "emission_peak_if_radiative_eV": 1.85, "emission_width_at_300_K_eV": 0.78}}}}, "agreement": "The functionals r²SCAN and DD-RSH-CAM agree that this defect can turn positive (a donor level), and that it is stable at a charge of +1 and 0. A level counts here however deep it is, and needn't dope the crystal. Further charges may be stable in each. The defect has no settled list of charges in HSE06. The one level that can be compared is (+1/0): r²SCAN and DD-RSH-CAM put it 15% and 28% of the way up their gaps, and differ by 13% of the gap. Levels that aren't settled in HSE06 are left out of this comparison, and may differ more. These results aren't independent: the hybrids start from r²SCAN's structures and spins, or from each other's, and try no other charge, and r²SCAN takes HSE06's band edges.", "formation_energy_from_the_elements_in_mid_gap": {"about": "The guest comes from its element at 0 K, and any atom that it replaces returns to its own, so no compound limits their chemical potentials. The Fermi level is in the middle of HSE06's gap, and each method has its own lowest charge there. The elements have r²SCAN's structures and magnetic orders in each method, but for weak moments and moves worth under 0.05 eV, and any change that r²SCAN found in a larger supercell is added in each. Unless it's noted otherwise, the r²SCAN and rev-vdW-DF2 values are VASP's, shifted by our DFT code's difference from it on single points in r²SCAN. The HSE06 value comes from the same code and supercells as its levels, with no dispersion forces. The rev-vdW-DF2 value comes from single points in VASP on r²SCAN's structures and spins, at each charge within 0.5 eV of the lowest in r²SCAN. HSE06's and rev-vdW-DF2's formation energies haven't been checked against measurements. HSE06's value rests on elemental Ti, and a hybrid is poorly suited to a metal with partly filled d bands.", "r²SCAN": {"program": "VASP, shifted towards our DFT code", "charge": 0, "energy_eV": 4.96}, "HSE06": {"program": "our DFT code", "charge": 0, "energy_eV": 5.06, "by_charge_with_fermi_level_at_valence_band_top_eV": {"0": 5.06}}, "rev-vdW-DF2": {"program": "VASP, shifted towards our DFT code", "charge": 0, "energy_eV": 4.96}, "agreement": {"on_the_sign": "they agree", "spread_eV": 0.1, "spread_as_percent_of_the_mean_size": 2}}, "explaining_quantities": {"about": "These are for the first supercell, and the charges that came out stable, except those whose energy is only an estimate. Each functional relaxes from the last one's structure, and stops once it's predicted to gain under 8 meV more (16 in r²SCAN, after its first step), so distances may be a few hundredths of an Å off its own minimum, or still the last one's. One k-point can split bonds that should be equal, by as much as 6% for a soft centre in a narrow gap, and so a splitting of that size doesn't show a real distortion. A guest's move off its site may be false too. Orbitals are Kohn–Sham ones at the supercell's one k-point, which misses the band edges, and count from that functional's own valence-band top with no correction for the cell's charge, so they aren't transition levels. The nearest atoms needn't all be bonded.", "host_band_edges_on_r²SCAN's_structure_with_the_mean_potentials_aligned": {"r²SCAN": {"valence_band_top_eV": 0.0, "conduction_band_bottom_eV": 2.51}, "HSE06": {"valence_band_top_eV": -0.63, "conduction_band_bottom_eV": 3.0}}, "host_static_permittivity_in_r²SCAN_principal_values": [27.2, 58.1, 58.1], "r²SCAN": {"moments_and_shares": "within VASP's atomic spheres", "nearest_atoms_of_the_replaced_atom_Å": {"O": [1.93, 1.93, 1.93, 1.93, 1.99, 1.99]}, "by_charge": {"+2": {"is_settled": false, "nearest_atoms_Å": {"O": [1.97, 1.98, 1.99, 2.02, 2.04, 2.35]}, "guest_off_its_site_Å": 0.07, "largest_move_of_a_host_atom_Å": 0.66, "the_cell's_moment_μB": 0, "highest_filled_orbital": {"eV": -0.04, "percent_on_the_guest": 0}, "lowest_empty_orbital": {"eV": 2.96, "percent_on_the_guest": 3}}, "+1": {"nearest_atoms_Å": {"O": [2.01, 2.01, 2.02, 2.02, 2.06, 2.13]}, "guest_off_its_site_Å": 0.03, "largest_move_of_a_host_atom_Å": 0.21, "percent_of_the_trapped_carrier_on_the_guest": 1}, "0": {"nearest_atoms_Å": {"O": [2.0, 2.0, 2.0, 2.0, 2.06, 2.06]}, "guest_off_its_site_Å": 0.0, "largest_move_of_a_host_atom_Å": 0.08, "the_cell's_moment_μB": 0, "highest_filled_orbital": {"eV": -0.1, "percent_on_the_guest": 0}, "lowest_empty_orbital": {"eV": 2.97, "percent_on_the_guest": 0}}}}, "HSE06": {"moments_and_shares": "Hirshfeld's and Voronoi's, in our DFT code", "nearest_atoms_of_the_replaced_atom_Å": {"O": [1.94, 1.94, 1.93, 1.93, 1.98, 1.98]}, "by_charge": {"+2": {"is_settled": false, "nearest_atoms_Å": {"O": [1.97, 1.98, 1.99, 2.02, 2.03, 2.41]}, "guest_off_its_site_Å": 0.11, "largest_move_of_a_host_atom_Å": 0.69, "the_cell's_moment_μB": 0, "highest_filled_orbital": {"eV": -0.02, "percent_on_the_guest": 0}, "lowest_empty_orbital": {"eV": 4.18, "percent_on_the_guest": 0}}, "0": {"is_settled": false, "nearest_atoms_Å": {"O": [2.02, 2.02, 2.02, 2.02, 2.06, 2.06]}, "guest_off_its_site_Å": 0.01, "largest_move_of_a_host_atom_Å": 0.09, "the_cell's_moment_μB": 0, "highest_filled_orbital": {"eV": -0.12, "percent_on_the_guest": 0}, "lowest_empty_orbital": {"eV": 4.16, "percent_on_the_guest": 0}}}}, "DD-RSH-CAM": {"moments_and_shares": "Hirshfeld's and Voronoi's, in our DFT code", "nearest_atoms_of_the_replaced_atom_Å": {"O": [1.94, 1.94, 1.94, 1.94, 1.96, 1.96]}, "by_charge": {"+2": {"is_settled": false, "nearest_atoms_Å": {"O": [1.97, 1.98, 1.99, 2.01, 2.01, 2.43]}, "guest_off_its_site_Å": 0.13, "largest_move_of_a_host_atom_Å": 0.71, "the_cell's_moment_μB": 0, "highest_filled_orbital": {"eV": -0.09, "percent_on_the_guest": 0}, "lowest_empty_orbital": {"eV": 5.16, "percent_on_the_guest": 0}}, "+1": {"nearest_atoms_Å": {"O": [2.0, 2.0, 2.02, 2.02, 2.03, 2.2]}, "guest_off_its_site_Å": 0.01, "largest_move_of_a_host_atom_Å": 0.25, "the_cell's_moment_μB": 1, "moment_on_the_guest_μB": 0.01, "highest_filled_orbital": {"eV": -0.12, "percent_on_the_guest": 0}, "lowest_empty_orbital": {"eV": 3.4, "percent_on_the_guest": 1}}, "0": {"nearest_atoms_Å": {"O": [2.02, 2.02, 2.02, 2.02, 2.04, 2.04]}, "guest_off_its_site_Å": 0.0, "largest_move_of_a_host_atom_Å": 0.08, "the_cell's_moment_μB": 0, "highest_filled_orbital": {"eV": -0.12, "percent_on_the_guest": 0}, "lowest_empty_orbital": {"eV": 5.14, "percent_on_the_guest": 0}}}}}, "structure": {"host": {"relaxed_in": "r²SCAN", "relaxed_by": "our DFT code", "origin_choice": 2, "cell": {"a": 3.778, "c": 9.58}, "sites": [["Ti", "4a", 0, 0.75, 0.125], ["O", "8e", 0, 0.25, 0.0823]], "starting_structure": "a measured one from the Crystallography Open Database"}, "defect_in_r²SCAN": {"supercell_vectors_Å": [[0.0, 0.0, 9.58], [-7.555, 7.555, 0.0], [-9.444, -1.889, 4.79]], "the_16_nearest_atoms_from_the_guest_by_charge_Å": {"+2, not settled": [["O", -0.17, -1.92, -0.43], ["O", -0.22, 1.92, -0.42], ["O", 1.94, 0.03, 0.43], ["O", 0.01, 0.03, 2.02], ["O", -0.11, 0.02, -2.04], ["O", -2.26, 0.28, 0.6], ["Ti", -0.02, -1.9, -2.44], ["Ti", -0.2, 1.93, -2.43], ["Ti", 1.98, 0.01, 2.43], ["Ti", -1.71, 0.01, 2.67], ["O", -3.32, -0.17, 1.6], ["O", 1.75, 1.91, -2.76], ["Ti", -0.06, -3.78, 0.01], ["Ti", -0.1, 3.79, 0.01], ["Ti", 3.79, 0.05, -0.04], ["O", 1.86, -1.81, -2.8]], "+1": [["O", 1.96, 0.01, 0.45], ["O", -1.96, 0.01, 0.46], ["O", 0.01, -1.96, -0.48], ["O", -0.01, 1.96, -0.47], ["O", 0.0, 0.0, 2.06], ["O", 0.0, 0.0, -2.13], ["Ti", 1.91, -0.04, 2.46], ["Ti", -1.91, 0.04, 2.46], ["Ti", -0.01, 2.08, -2.44], ["Ti", 0.01, -2.08, -2.45], ["O", 1.87, 1.81, -2.76], ["O", -1.86, -1.82, -2.76], ["Ti", -3.81, 0.01, 0.03], ["Ti", 3.81, -0.01, 0.03], ["Ti", 0.01, -3.82, 0.05], ["O", -1.88, 1.85, -2.77]], "0": [["O", 0.0, -1.95, -0.45], ["O", 1.95, 0.0, 0.46], ["O", -0.01, 1.95, -0.45], ["O", -1.95, 0.0, 0.46], ["O", 0.0, 0.0, -2.06], ["O", 0.0, 0.0, 2.06], ["Ti", 1.91, 0.0, 2.45], ["Ti", -0.01, 1.92, -2.45], ["Ti", 0.0, -1.92, -2.45], ["Ti", -1.93, 0.0, 2.45], ["Ti", 0.0, -3.79, 0.0], ["Ti", 3.79, 0.0, 0.0], ["Ti", 0.0, 3.79, 0.0], ["Ti", -3.79, 0.01, 0.0], ["O", 1.88, 1.91, -2.81], ["O", -1.89, -1.91, -2.81]]}}}, "notes": {"on all the methods": ["Charges from +2 to −2 were calculated, in a supercell of 72 atoms whose images lie 9.6 Å apart. There, at one mean-value k-point, away from Γ, VASP relaxed 35 defect structures with PBEsol, and then, with r²SCAN, the best at each charge that the defect held. A relaxation stops, often at its first step in the second functional, once it is predicted to gain under 4 meV more in the first or 8 meV in the second (16 after its first step), and that gain is counted. One that runs out of steps may have up to 50 meV left. The size correction (after Kumagai and Oba) uses a static permittivity of 27 to 58 by axis. Of the structures in PBEsol, 16 began from random distortions, at charges of +2 and 0, and eleven of these came to no usable end. Where PBEsol left other forms near the best there, the lowest few were relaxed in r²SCAN too. That stage, with its finds carried to nearby charges, lowered the first supercell's own state by 0.27 eV at +2.", "An electron that might trap itself beside it wasn't sought.", "This Sn has no valence electron left to give once the defect's charge is 0, so at +2 the further holes are on the host's atoms.", "Only the nearest neighbours are listed, so longer bonds may be left out.", "Every value leaves out spin–orbit coupling, which in r²SCAN hardly changes the host's gap.", "The host was relaxed with its symmetry kept. On a coarser k-mesh that both codes took, VASP's gap with the supercell's PAW files differs from our DFT code's in HSE06 by −0.082 eV (−2.3%), and in DD-RSH-CAM by −0.095 eV (−2.1%). The conduction-band bottom is set by our DFT code's gap, so depths below it from VASP's cells would change by as much against VASP's own.", "DD-RSH-CAM's share of exact exchange comes from the electronic permittivity in r²SCAN, and wasn't made self-consistent. Fitted to the screening in the random-phase approximation on r²SCAN's bands, its inverse range is 1.39 Å⁻¹.", "The search can still miss a lower structure. In 91 settled defects of a random sample, twelve further random starting structures at each charge that they held lowered the least energy at some Fermi level by over 0.1 eV in 11, in r²SCAN's first supercell. The median of those falls was 0.4 eV (17% of the gap), and the largest 1.9 eV. Counting unstable charges too, 27 of 424 states fell by over 0.1 eV. This record's values include no such further random structures.", "At a charge of +2, the stage with random starts replaced the search's earlier state, for a gain of under 0.5 eV. That earlier state didn't go on to any larger supercell or hybrid, where it could be the lower. ", "To scale any error here, 0.1 eV is 2.8% of this crystal's gap in HSE06. The tests and other runs of ours that the methods' notes cite mostly used earlier builds of the programs."], "on r²SCAN": ["Aligned by the mean electrostatic potential, HSE06's valence-band top lies 0.63 eV below r²SCAN's, and its conduction-band bottom 0.49 eV above r²SCAN's, whose gap is 2.51 eV with the supercell's settings. Unless it is said below, a deep level stays put while those edges move, so its depth changes by that edge's shift.", "With r²SCAN, VASP also relaxed the states that are stable or nearly so in a larger supercell, of 144 atoms whose images lie 12.2 Å apart, and corrected them likewise. That changed their energies by −0.04 eV at +2, +0.01 eV at +1 with the hole trapped and −0.02 eV at 0. The results include those changes, while the structures and the relaxation that follows a capture are the first cell's. Any other charge takes the change of the nearest one that was repeated without a trapped carrier. Counting from the valence-band top, the first cell alone gave (+2/+1) unsettled at 0.26 eV; (+1/0) at 0.54 eV.", "At the level (+1/0) the hole is localised on a single O (one with 1 Sn and 2 Ti neighbours). Its energy is taken from the orbital that it empties, in the distorted cell with that orbital filled, since r²SCAN would spread it out, and moves with the valence-band top from r²SCAN to HSE06.", "At a charge of 0, it has 6 O at 2.00 to 2.06 Å, where Ti had 6 O at 1.93 to 1.99 Å. At a charge of +2, it has 6 O at 1.97 to 2.35 Å, where Ti had 6 O at 1.93 to 1.99 Å, and two O have formed a bond of 1.53 Å. At a charge of +1 the defect has the localised hole. 70% of its orbital is on one O. The O's 2 bonds to Ti, of 1.96 Å, lengthen by 0.14 Å, and its bond to Sn, of 2.06 Å, lengthens by 0.08 Å.", "At a charge of +1 the defect can capture an electron from the conduction-band bottom, which frees 3.11 eV. The atoms then move, by 2.2 amu^½ Å in mass-weighted distance, and give 0.97 eV to phonons, so the emission peaks at 2.13 eV. Of that relaxation, 0.26 eV is the correction for the cell's size, mostly for the ions' polarisation beyond it. The motion and its forces are only those within the cell. By the forces that set off that motion, the phonons' mean energy is 60 meV, and so the Huang–Rhys factor is 16. That makes the band 0.57 eV wide at half its height in the cold, and 0.63 eV at 300 K. The two states' parabolas cross 1.2 eV up, which is the classical barrier to capture without light. Any error in HSE06's gap passes into these energies. Stiff modes rule the phonons' mean energy, so the Huang–Rhys factor is a lower bound. In our tests of an earlier version of this method in GaN, emission peaks were 0.15 to 0.9 eV too low, or 4 to 26% of its gap.", "At a charge of +2, some of the holes are in a bond between the host's own O atoms. In r²SCAN the lowest such bond that we found in the perfect crystal, calculated likewise, has its own level (+2/0) 0.58 eV above the valence-band top. The defect's state in r²SCAN lies 0.34 eV higher than it would with such holes in such bonds far away, so they are taken as the host's, and that method counts no charge from +2 up. By this method a hole also traps itself in the perfect crystal, by 0.35 eV, so no more than the rest of its depth binds it to the defect. Whether a charge more positive than +1 is stable isn't known, since that turns on an energy that this method can't give.", "These numbers aren't settled, and are only for information. With the Fermi level at the valence-band top, the formation energy came out at −0.26 eV at a charge of +2. Counted from the valence-band top, the runs put the level (+2/+1) at 0.31 eV.", "O₂ is taken as no richer than at 1000 K and 1 bar, and all else is at 0 K.", "In such a compound of Ti, HSE06's gap may be too wide as well as too narrow, and the levels' depths err with it. The edges' error also passes into the formation energies of charged states, and of those with a shallow or localised carrier.", "The chemical potentials rest on energies at 0 K in r²SCAN, by our DFT code, of the elements, the host and any competing phases, each relaxed within its symmetry and searched for lower magnetic states in small cells. Those phases were picked from lists of known and predicted crystals by earlier calculations and learned potentials' estimates, so one may have been missed. Unmeasured cells that seem to be only the host with a little of the guest weren't counted.", "The formation energy depends only on the difference between the two chemical potentials, and other pairs may give the same.", "Between the charges +2 and 0 this Sn's Bader charge changes by only 0.03 e, so the carriers that make that difference probably lie mostly on the host's atoms."], "on HSE06": ["Our DFT code then relaxed the perfect cell and three of the defect's structures in HSE06, on the same lattice. The perfect cell's atoms moved by up to 0.01 Å, which gained 0.06 eV, and the defect's structures were given the same moves beforehand. The valence-band top and the gap of 3.67 eV are HSE06's by our DFT code for the crystal's own cell, whose atoms were relaxed likewise, but on a k-mesh and with its symmetry kept. That widened the gap by 0.04 eV.", "At a charge of +2, some of the holes are in a bond between the host's own O atoms. In HSE06 the lowest such bond that we found in the perfect crystal, calculated likewise, has its own level (+2/0) 0.83 eV above the valence-band top. The defect's state in HSE06 lies 0.17 eV higher than it would with such holes in such bonds far away, so they are taken as the host's, and that method counts no charge from +2 up. Whether a charge more positive than 0 is stable isn't known.", "At each structure's end our DFT code searched for a lower electronic state, with the net spin free. The atoms were held in that search, so it can miss a state that is lower only once they have moved. For the states that count it found none more than 0.03 eV lower.", "With r²SCAN, VASP also relaxed the states that are stable or nearly so in a larger supercell, of 144 atoms whose images lie 12.2 Å apart, and corrected them likewise. That changed their energies by −0.04 eV at +2, +0.01 eV at +1 and −0.02 eV at 0. HSE06 wasn't run in that cell, and its energies at those charges are given the same changes. Any other charge takes the change of the nearest one that was repeated without a trapped carrier. Where its own hole is spread and not trapped, that state takes the change of the one without it.", "As the Fermi level rises through the gap, the defect's charge seems to go from +2 to 0. (+2/0) isn't settled, and came out 0.74 eV above the valence-band top and 2.93 eV below the conduction-band bottom. It takes more than one electron at once (negative U), and there the charge +1 lies 0.15 eV higher. No negative state was found to be stable in the gap.", "Counting from the valence-band top, the study from r²SCAN's energies, in HSE06's gap of 3.63 eV on r²SCAN's structure, has (+2/+1) unsettled at 0.31 eV; (+1/0) at 0.52 eV. That study's energy at a charge of +1 isn't plain r²SCAN's, whose self-interaction tends to spread a carrier. The trapped hole's energy is taken from its orbital, as calculated in the same structure without that carrier. Not all of that study's levels are settled.", "At a charge of 0, it has 6 O at 2.02 to 2.06 Å, where Ti had 6 O at 1.94 to 1.97 Å. At a charge of +2, it has 5 O at 1.97 to 2.03 Å, where Ti had 6 O at 1.94 to 1.97 Å (of which 1 O is now 2.41 Å away), and two O have formed a bond of 1.48 Å.", "The defect's own relaxation in HSE06 gained 0.07 eV at +2, 0.04 eV at +1 and 0.01 eV at 0. With self-interaction taken out, the study in r²SCAN traps a hole 0.52 eV from the valence-band top, at a charge of +1. Methods can differ by half an eV or more on such a carrier, even on one structure.", "The following capture's numbers are only for information, and aren't settled, since one of its two states isn't counted as stable. At a charge of +2 the defect can capture an electron from the conduction-band bottom, which frees 2.78 eV. Its luminescence isn't settled, since with the atoms held the charge of +1 didn't stay on the defect, so these numbers are only for information. The atoms then move, by 6.3 amu^½ Å in mass-weighted distance, and give 3.20 eV to phonons, which is more than that, so it gives off no light. Of that relaxation, 0.11 eV is the correction for the cell's size, mostly for the ions' polarisation beyond it. The motion and its forces are only those within the cell. By the forces that set off that motion, the phonons' mean energy is 8 meV, and so the Huang–Rhys factor is 415. The two states' parabolas cross 0.01 eV up, which is the classical barrier to capture without light. Any error in HSE06's gap passes into these energies. This capture is at the level (+2/+1), 0.90 eV above the valence-band top and 2.78 eV below the conduction-band bottom. That isn't among the levels above, since the state at a charge of +1 misses being stable by 0.15 eV where it comes nearest. In that state, with one unpaired electron and 80% of the atoms' spin on one O, it has 6 O at 2.00 to 2.19 Å, where Ti had 6 O at 1.94 to 1.97 Å.", "In such a compound of Ti, HSE06's gap may be too wide as well as too narrow, and the levels' depths err with it."], "on DD-RSH-CAM": ["Our DFT code then relaxed the perfect cell and three of the defect's structures in DD-RSH-CAM, on the same lattice. The perfect cell's atoms moved by up to 0.02 Å, which gained 0.19 eV, and the defect's structures were given the same moves beforehand. The valence-band top and the gap of 4.66 eV are DD-RSH-CAM's by our DFT code for the crystal's own cell, whose atoms were relaxed likewise, but on a k-mesh and with its symmetry kept. That widened the gap by 0.09 eV. DD-RSH-CAM's share of exact exchange falls from 100% at short range to 17% at long range, which is the inverse of the crystal's electronic permittivity, and is half way between at 0.3 Å. Where a band edge is made of d levels whose shell isn't full, DD-RSH-CAM's gap can be far too wide: by 1 to 3 eV in the monoxides from MnO to NiO (Liu et al., 2020, J. Phys.: Condens. Matter 32, 015502). In our tests it is 0.7 eV too wide in TiO₂, whose shell is empty, and in LiCoO₂, whose cobalt has no moment, it is 6.5 eV where HSE06 gives 4.2.", "At a charge of +2, some of the holes are in a bond between the host's own O atoms. In DD-RSH-CAM the lowest such bond that we found in the perfect crystal, calculated likewise, has its own level (+2/0) 1.30 eV above the valence-band top. The defect's state in DD-RSH-CAM lies about as low as it would with such holes in such bonds far away, so they are taken as the host's, and that method counts no charge from +2 up. Whether a charge more positive than +1 is stable isn't known.", "At each structure's end our DFT code searched for a lower electronic state, with the net spin free. The atoms were held in that search, so it can miss a state that is lower only once they have moved. For the states that count it found none more than 0.03 eV lower.", "With r²SCAN, VASP also relaxed the states that are stable or nearly so in a larger supercell, of 144 atoms whose images lie 12.2 Å apart, and corrected them likewise. That changed their energies by −0.04 eV at +2, +0.01 eV at +1 and −0.02 eV at 0. DD-RSH-CAM wasn't run in that cell, and its energies at those charges are given the same changes. Any other charge takes the change of the nearest one that was repeated without a trapped carrier. Where its own hole is spread and not trapped, that state takes the change of the one without it.", "As the Fermi level rises through the gap, the defect's charge seems to go from +2 to +1, then 0. (+2/+1) isn't settled, and came out 1.28 eV above the valence-band top and 3.38 eV below the conduction-band bottom. (+1/0) lies 1.32 eV above the valence-band top and 3.34 eV below the conduction-band bottom. No negative state was found to be stable in the gap.", "Counting from the valence-band top, the study from r²SCAN's energies, in HSE06's gap of 3.6 eV, has (+2/+1) unsettled at 0.31 eV; (+1/0) at 0.52 eV. That puts (+1/0) 3.11 eV below HSE06's conduction-band bottom. That study's energy at a charge of +1 isn't plain r²SCAN's, whose self-interaction tends to spread a carrier. The trapped hole's energy is taken from its orbital, as calculated in the same structure without that carrier. Not all of that study's levels are settled.", "At a charge of 0, it has 6 O at 2.02 Å, where Ti had 6 O at 1.94 to 1.96 Å. At a charge of +1, with one unpaired electron and 84% of the atoms' spin on one O, it has 6 O at 2.00 to 2.20 Å, where Ti had 6 O at 1.94 to 1.96 Å. At a charge of +2, it has 5 O at 1.97 to 2.01 Å, where Ti had 6 O at 1.94 to 1.96 Å (of which 1 O is now 2.43 Å away), and one O atom has moved 0.7 Å towards the defect's site, and two O have formed a bond of 1.46 Å.", "The defect's own relaxation in DD-RSH-CAM gained 0.13 eV at +2, 0.09 eV at +1 and 0.02 eV at 0. With self-interaction taken out, the study in r²SCAN traps a hole 0.52 eV from the valence-band top, at a charge of +1. Methods can differ by half an eV or more on such a carrier, even on one structure.", "At a charge of +1 the defect can capture an electron from the conduction-band bottom, which frees 3.34 eV. The atoms then move, by 2.4 amu^½ Å in mass-weighted distance, and give 1.48 eV to phonons, so the emission peaks at 1.85 eV. Of that relaxation, 0.30 eV is the correction for the cell's size, mostly for the ions' polarisation beyond it. The motion and its forces are only those within the cell. By the forces that set off that motion, the phonons' mean energy is 61 meV, and so the Huang–Rhys factor is 24. That makes the band 0.71 eV wide at half its height in the cold, and 0.78 eV at 300 K. The two states' parabolas cross 0.58 eV up, which is the classical barrier to capture without light. Any error in DD-RSH-CAM's gap passes into these energies. Stiff modes rule the phonons' mean energy, so the Huang–Rhys factor is a lower bound. This hybrid's light, as it's calculated here, wasn't checked against measurement.", "The search can miss holes that are trapped on separate anions, and the hybrid was given a further start for them only where its notes say so, on one choice of atoms. So a state with several holes may lie lower than any here, by some tenths of an eV or more, which would move or add levels on the valence band's side."]}, "run_times": ["HSE06 single point, with a search for lower states, in our DFT code (72 atoms): 349 s on 8 vCPUs (AMD EPYC).", "HSE06 relaxation, with a search for lower states, in our DFT code, 2 runs (72 atoms): 170 to 1,349 s each on 8 vCPUs (AMD EPYC, Intel Xeon).", "HSE06 band edges of the host in our DFT code (6 atoms): 8 s on 16 vCPUs (AMD EPYC).", "HSE06 relaxation of the host's own cell in our DFT code (6 atoms): 70 s on 8 vCPUs (Intel Xeon).", "HSE06 band edges of the host in our DFT code (6 atoms): 18 s on 8 vCPUs (AMD EPYC).", "HSE06 relaxation, with a search for lower states, in our DFT code, 3 runs (72 atoms): 14 to 21 s each on one H200.", "DD-RSH-CAM single point, with a search for lower states, in our DFT code (72 atoms): 396 s on 8 vCPUs (AMD EPYC).", "DD-RSH-CAM relaxation, with a search for lower states, in our DFT code (72 atoms): 197 s on 8 vCPUs (AMD EPYC).", "DD-RSH-CAM band edges of the host in our DFT code (6 atoms): 13 s on 16 vCPUs (AMD EPYC).", "DD-RSH-CAM relaxation of the host's own cell in our DFT code (6 atoms): 35 s on 8 vCPUs (AMD EPYC).", "DD-RSH-CAM band edges of the host in our DFT code (6 atoms): 32 s on 8 vCPUs (AMD EPYC).", "DD-RSH-CAM relaxation, with a search for lower states, in our DFT code, 3 runs (72 atoms): 26 to 34 s each on one H200.", "HSE06 single point, with a search for lower states, in our DFT code (72 atoms): 15 s on one H200.", "DD-RSH-CAM single point, with a search for lower states, in our DFT code (72 atoms): 11 s on one H200.", "HSE06 single point of a reference in our DFT code, 2 runs (2 atoms): 22 to 37 s each on 8 vCPUs (AMD EPYC).", "r²SCAN single point, with a search for lower states, in our DFT code, 4 runs (72 atoms): 30 to 189 s each on 8 vCPUs (AMD EPYC, Intel Xeon).", "r²SCAN single point of a reference in our DFT code, 2 runs (2 atoms): 3 to 6 s each on 8 vCPUs (AMD EPYC)."]}